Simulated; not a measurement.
{"formula": "ScZr2Al", "space_group": "Cmcm", "property": "relaxed structure and formation energy", "method": {"name": "r²SCAN", "program": "dft", "known_error": "On alloys and other crystals with few anions or none in our tests, it missed measured formation enthalpies by 0.05 eV per atom and volumes by 1.5% on average. Its competing phases and elements may have used any of our builds. Put on one zero, their energies agreed within 0.13 meV per atom in nine of ten, but about one magnetic run in fifty ended in another state."}, "notes": ["A learned potential took the relaxation's first steps, and DFT finished it. No distortion of lower symmetry was looked for, except any that an order of spins or orbitals brings, so the crystal may be unstable against one.", "The hull is built from a list of measured and predicted phases of these elements, in the same method. Most of those were relaxed by a learned potential and then loosely by DFT, which in a few left the potential's cell as it was.", "In our tests the cohesive energies of 22 transition metals missed by 0.4 eV per atom on average, and a compound carries its elements' errors in proportion.", "The states at the Fermi level are averaged over about 0.1 eV.", "The formation energy is relative to hcp Sc (ferromagnetic in r²SCAN, unlike the real metal; the moments lower that metal by about 40 meV per Sc atom), ω-Zr (lower in r²SCAN than its usual form) and fcc Al."], "values": {"formation_energy_eV_per_atom": -0.264, "energy_above_hull_meV_per_atom": 40, "cohesive_energy_eV_per_atom": 5.01, "band_gap_eV": 0.0, "states_at_fermi_level_per_eV_per_atom": 1.04, "unenhanced_sommerfeld_coefficient_mJ_per_K2_per_mol_of_atoms": 2.45, "density_g_per_cm3": 5.0, "volume_Å3_per_atom": 21.13, "magnetic_order": "none", "dimensions_of_bonding": 3, "is_polar": false, "nearest_neighbours_Å": {"Zr–Zr": 2.98, "Sc–Zr": 3.01, "Zr–Al": 3.06}, "neighbours": {"Sc": "8 Zr (2 at 3.01, 4 at 3.13 and 2 at 3.19 Å) and 4 Al (2 at 3.08 and 2 at 3.11 Å) [anticuboctahedron]", "Zr": "4 Zr (1 at 2.98, 2 at 3.15 and 1 at 3.24 Å), 4 Sc (1 at 3.01, 2 at 3.13 and 1 at 3.19 Å) and 4 Al (2 at 3.06, 1 at 3.10 and 1 at 3.11 Å) [anticuboctahedron]", "Al": "8 Zr (4 at 3.06, 2 at 3.10 and 2 at 3.11 Å) and 4 Sc (2 at 3.08 and 2 at 3.11 Å) [anticuboctahedron]"}, "lowest_mixture_of_other_formulas": [{"formula": "Zr3Al", "space_group": "Pm-3m", "share_of_atoms": 0.667, "formation_energy_eV_per_atom": -0.309, "structure_is_from": "the Materials Project"}, {"formula": "Sc3Al", "space_group": "P6_3/mmc", "share_of_atoms": 0.333, "formation_energy_eV_per_atom": -0.295, "structure_is_from": "the Materials Project"}], "energy_above_that_mixture_meV_per_atom": 40}, "structure": {"cell": {"a": 6.217, "b": 10.737, "c": 5.065}, "sites": [["Sc", "4c", 0, 0.1694, 0.25], ["Zr", "8g", 0.2395, 0.4129, 0.25], ["Al", "4c", 0, 0.6671, 0.25]], "relaxed_in": "r²SCAN", "before_relaxation": {"source": "a calculated one from the Open Quantum Materials Database", "space_group": "Cmcm", "cell": {"a": 6.196, "b": 10.766, "c": 5.064}, "sites": [["Sc", "4c", 0, 0.1708, 0.25], ["Zr", "8g", 0.2419, 0.4142, 0.25], ["Al", "4c", 0, 0.6671, 0.25]]}}, "notes_on_the_results": {"notes": ["Another structure of this formula, one from Alexandria in space group P4/mmm, lies 9 meV per atom below the crystal. That structure has a formation energy of −0.273 eV per atom and 21.0 Å³ per atom, and is listed with 4 atoms in its primitive cell. On its own mesh of k-points, that structure's gap is zero in r²SCAN.", "No lower state came from starting with parallel or opposed spins."]}, "run_times": {"relaxation_and_ground_state": ["The learned potential PET-MAD, first guess at the structure, which DFT may not use (8 atoms): 11 s on 4 vCPUs (Intel Xeon).", "r²SCAN single point, 14 runs (8 atoms): from 8 s (252 k-points, light settings) to 38 s (192 k-points, spin-polarised, light settings) on 4 vCPUs (Intel Xeon), summing to 5.7 min.", "r²SCAN single point, 3 runs (16 atoms, spin-polarised, light settings): from 9 s (96 k-points) to 19 s (126 k-points) on 16 vCPUs (AMD EPYC), summing to 40 s.", "r²SCAN relaxation (8 atoms, 252 k-points, 5 steps): 14 s on 16 vCPUs (AMD EPYC).", "r²SCAN single point with band energies (8 atoms, 256 k-points, bands at 220 k-points): 7 s on 16 vCPUs (Intel Xeon).", "Together these used 40 vCPU-minutes."]}}